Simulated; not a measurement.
{"formula": "NaCdVO4", "space_group": "Cmcm", "property": "electric field gradients and quadrupole couplings", "method": {"name": "r²SCAN", "program": "dft", "known_error": "In our tests on 74 crystals, 83 quadrupole couplings of various elements lay typically 10% from the measured ones, and within 25% four times in five, though small ones can be far off."}, "notes": ["The gradients are for atoms at rest. Vzz is the tensor's principal value of largest size. A coupling is the size of eQVzz/h, for the isotope's tabulated quadrupole moment Q (Stone, IAEA, INDC(NDS)-0833, 2021). A site's number counts its element's sites in the structure's order.", "The remaining notes are on the crystal's structure and ground state.", "In a chromate or an alkali metal's vanadate, the gap in r²SCAN can be too wide, as four were by 15 to 23% in our tests."], "caution": "The crystal's structure or ground state is in some doubt; see the notes after the results.", "values": {"sites": {"Na": {"Vzz_1e21_V_per_m2": -0.153, "asymmetry": 0.73, "Vzz_axis": "towards a neighbouring O", "isotope": "23Na", "quadrupole_coupling_size_MHz": 0.384, "highest_NQR_line_MHz": 0.208}, "Cd": {"Vzz_1e21_V_per_m2": -17.1, "asymmetry": 0.62}, "V": {"Vzz_1e21_V_per_m2": -0.81, "asymmetry": 0.45, "isotope": "51V", "quadrupole_coupling_size_MHz": 1.02, "highest_NQR_line_MHz": 0.214}, "O1": {"Vzz_1e21_V_per_m2": 4.71, "asymmetry": 0.5, "isotope": "17O", "quadrupole_coupling_size_MHz": 2.91, "highest_NQR_line_MHz": 0.836}, "O2": {"Vzz_1e21_V_per_m2": -2.32, "asymmetry": 0.67, "isotope": "17O", "quadrupole_coupling_size_MHz": 1.44, "highest_NQR_line_MHz": 0.402}}}, "structure": {"cell": {"a": 6.035, "b": 9.282, "c": 6.791}, "sites": [["Na", "4a", 0, 0, 0], ["Cd", "4c", 0, 0.3205, 0.25], ["V", "4c", 0, 0.6402, 0.25], ["O", "8f", 0, 0.2508, 0.5458], ["O", "8g", 0.2263, 0.5294, 0.25]], "relaxed_in": "r²SCAN", "starting_structure": "a calculated one from the Materials Project"}, "ground_state": {"method": "r²SCAN", "program": "dft", "energy_above_hull_meV_per_atom": 63, "magnetic_order": "none"}, "notes_on_the_results": {"notes": ["The remaining notes are on the crystal's structure and ground state.", "The crystal lies 63 meV per atom above another structure of this formula, one from the Materials Project in space group Cmcm too but with its atoms arranged differently."]}, "run_times": {"this_property": ["r²SCAN single point with electric field gradients (14 atoms, 192 k-points): 16 s on 4 vCPUs (AMD EPYC)."]}}